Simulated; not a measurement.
{"formula": "GaSb", "space_group": "P6_3mc", "property": "refractive index and optical absorption", "method": {"name": "r²SCAN+rVV10 by independent particles, moved to HSE06's gap, without excitons, local fields, phonons or spin–orbit coupling", "program": "dft", "known_error": "In our tests on 54 crystals with direct gaps over 1.2 eV, it missed the refractive index measured below the gap by 3% on average, while Abbe numbers were about a quarter too high, and absorption near the edge was often only half the measured."}, "notes": ["If p, d or f levels of Sb form a band edge, spin–orbit coupling mixes them, which can brighten a weak or forbidden transition, though not one that parity forbids, and can shrink the spread between polarisations.", "The remaining notes are on the crystal's structure and ground state.", "The ground state's two gaps alone don't show whether spin–orbit coupling has inverted the bands.", "With spin–orbit coupling a gap in r²SCAN+rVV10 is usually too narrow, unless the bands are inverted, so it needn't be nearer the real one than the gap without."], "caution": "Some of these results are doubtful; see the notes after them.", "structure": {"cell": {"a": 4.301, "c": 7.094}, "sites": [["Ga", "2b", "1/3", "2/3", 0], ["Sb", "2b", "1/3", "2/3", 0.3737]], "relaxed_in": "r²SCAN+rVV10", "starting_structure": "a calculated one from the Materials Project"}, "values": {"refractive_index_at_long_wavelengths": 3.6, "electronic_permittivity": 12.9, "refractive_index_at_589_nm": 4.52, "refractive_index_at_589_nm_by_polarisation": {"across c": 4.59, "along c": 4.38}, "birefringence_at_long_wavelengths": 0.046, "birefringence_at_589_nm": 0.208, "abbe_number": null, "onset_of_direct_absorption_at_1_per_μm_eV": 0.99, "onset_above_band_gap_eV": 0.25, "onset_of_direct_absorption_at_10_per_μm_eV": 2.12, "direct_absorption_at_589_nm_per_μm": 8.7, "efficiency_of_an_ideal_solar_cell_0.5_μm_thick_by_direct_absorption_percent": 20.2}, "measured": ["Measured on GaSb (F-43m): electronic permittivity 14.44.", "Measured on GaSb (F-43m): electronic permittivity 14.4 (optical dielectric constant).", "Measured on GaSb (F-43m): electronic permittivity 14.4 (table mostly at 300 K).", "Measured on GaSb (F-43m): refractive index 3.8 (optical region).", "Measured on GaSb (F-43m): refractive index 3.8 (at 2200 nm).", "Measured on GaSb (F-43m): refractive index 3.9.", "Measured on GaSb (F-43m): refractive index 4 (at 1700 nm).", "Measured on GaSb (F-43m): refractive index 3.843 (at 10600 nm).", "Measured on GaSb (F-43m): refractive index 3.7 (single crystal, at 4300 nm)."], "ground_state": {"method": "r²SCAN+rVV10", "program": "dft", "energy_above_hull_meV_per_atom": 12, "magnetic_order": "none"}, "notes_on_the_results": {"notes": ["Every transition is moved up by 0.32 eV, which makes the least direct gap 0.74 eV, as in HSE06. That is also its band gap.", "The transition across r²SCAN+rVV10's least direct gap, at Γ, is forbidden or nearly so: its Kane energy 2|p|²/m is under 0.01 eV. The first transition at that point whose mean Kane energy is 1 eV or more lies 0.09 eV higher.", "Some polarisation reaches 1 per μm at 0.90 eV, and at 1.10 eV all of them do, a spread of 0.20 eV. By axis, it is first reached at 0.90 eV across c and 1.10 eV along c.", "Up to 8 eV, the mean ε₂, smoothed, has peaks of 31 at 3.6 eV and 17 at 5.0 eV.", "Light of 589 nm lies above the direct gap, so the index there is the real part of a complex one, which we haven't tested and which can change fast with the wavelength. The mean index rises by 0.3443 from 656 to 486 nm, for an Abbe number of 10.2, which doesn't count, since the crystal absorbs at or near those wavelengths.", "Sunlight (AM1.5G) offers 58.3 mA/cm² above the band gap of 0.74 eV, of which a film 500 nm thick on a mirror, with no reflection at its front, absorbs 48.0. With only the radiative loss of a perfect absorber with that gap, a film's efficiency would be 20.2%.", "Spin–orbit coupling, which is left out, narrows the least direct gap by 0.26 eV, and may move the onsets by as much. The absorption at 589 nm could then be much stronger. A solar cell's efficiency could be far from this one.", "The onsets share the error of HSE06's gap. In our tests on 27 semiconductors to which it gave under 1 eV, HSE06 missed the measured gap by 0.2 eV on average.", "The remaining notes are on the crystal's structure and ground state.", "The crystal lies 12 meV per atom above another structure of this formula, one from the Materials Project in space group F-43m.", "In r²SCAN+rVV10, a gap as narrow as this crystal's is often half the real one, or less."]}, "run_times": {"this_property": ["HSE06 single point with band energies (4 atoms, 196 k-points, bands at 3 k-points): 17 s on 16 vCPUs (AMD EPYC).", "r²SCAN+rVV10 single point with independent-particle optics, 2 runs (4 atoms, 320 k-points): 11 s (1 k-point for the optics, 6 empty bands) and 2.1 min (21 empty bands) on 4 vCPUs.", "Together these used 14 vCPU-minutes."]}}